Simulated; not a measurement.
{"formula": "Au2InAl", "space_group": "P2_1/m", "property": "orbital make-up of the electronic states", "method": {"name": "r²SCAN, with Löwdin's projections of the states", "program": "our DFT code", "known_error": "In our tests on 61 crystals, our DFT code and VASP agreed within 0.05 eV on a centre and 1 point on a share nine times in ten, but another choice of orbitals often changes a share by 10 to 60% of itself, and typically moves a centre by 0.1 eV, or by 0.3 for an early metal's d and 0.7 for a metal's p."}, "notes": ["Our DFT code projects the states on free atoms' orbitals, made orthogonal by Löwdin's method, and our own script averages over energy, so counts and shares are approximate.", "A shell's centre is the mean energy of the middle 80% of its filled states, over all its element's atoms, and its marks are the means around their 10% and 90% points. Its count includes its share of the bonds, so a formally empty shell has one too.", "Energies are from the Fermi level, and states are counted down to −12 eV, or −17 for In 5s, In 5p and Al 3p. A shell may have gaps between its marks, so its centre is a mean and needn't be a level. Weight in a distant band can pull a mark far out, and the centre too.", "Densities of states are of both spins, and are converged to about 5%, except beside narrow peaks and in dips. Those at the Fermi level are averaged over about 0.1 eV, so beside a steep edge they take in its tail.", "The rest of the states lies in shells that aren't named, such as most elements' outer s, or in no orbital, as between the atoms. Most metals' empty p shells aren't projected on, so their neighbours' counts and shares take in part of that weight.", "These states are calculated without spin–orbit coupling, which would split Au 5d and In 5p."], "structure": {"cell": {"a": 5.54, "b": 4.115, "c": 6.999, "beta": 107.72}, "sites": [["Au", "2e", 0.1838, 0.25, 0.2623], ["Au", "2e", 0.1975, 0.25, 0.8322], ["In", "2e", 0.7158, 0.25, 0.4315], ["Al", "2e", 0.682, 0.25, 0.922]], "relaxed_in": "r²SCAN", "starting_structure": "a calculated one from the Alexandria database"}, "values": {"filled_shells": {"Au 5d": {"electrons_per_atom": 9.6, "centre_eV": -5.34, "lower_mark_eV": -6.7, "upper_mark_eV": -3.9}, "In 5s": {"electrons_per_atom": 1.3, "centre_eV": -5.22, "lower_mark_eV": -8.7, "upper_mark_eV": -1.0}, "In 5p": {"electrons_per_atom": 2.0, "centre_eV": -3.89, "lower_mark_eV": -8.1, "upper_mark_eV": -0.6}, "Al 3p": {"electrons_per_atom": 2.2, "centre_eV": -4.35, "lower_mark_eV": -8.2, "upper_mark_eV": -0.7}}, "states_at_the_fermi_level_per_eV_per_atom": 0.25, "mean_states_per_eV_per_atom_in_ranges_from_the_fermi_level": {"−1.5 to 0 eV": 0.33, "−0.3 to 0 eV": 0.29, "0 to 0.3 eV": 0.26, "0 to 1.5 eV": 0.28}, "shares_at_the_fermi_level_percent": {"In 5p": 26, "Al 3p": 26, "Au 5d": 12, "In 5s": 10, "the rest": 26}, "states_at_the_fermi_level_per_eV_per_atom_of_its_element": {"Au 5d": 0.06, "In 5s": 0.099, "In 5p": 0.27, "Al 3p": 0.27}}, "ground_state": {"method": "r²SCAN", "program": "our DFT code", "energy_above_hull_meV_per_atom": 33, "magnetic_order": "none"}, "notes_on_the_results": {"notes": ["Within 1.5 eV of the Fermi level the density of states, per eV and atom and averaged over about 0.1 eV, is highest (0.36) at −0.95 eV. Within 1.5 eV of the Fermi level it is lowest (0.24) at +0.85 eV."]}, "run_times": {"this_property": ["Our DFT code, r²SCAN single point with density of states (8 atoms, 378 k-points, 2,080-point k-mesh for the density of states): 27 s on 16 vCPUs (AMD EPYC)."]}}